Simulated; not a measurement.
{"formula": "LaPdAgAu", "space_group": "R3m", "property": "Mössbauer parameters", "of": {"nucleus": "197Au"}, "method": {"name": "r²SCAN", "program": "dft", "known_error": "Those of linear gold(I) were 11 to 38% too small, and those of square-planar gold(III) up to 1.9 mm/s off, most of all where the measured one is near zero."}, "notes": ["Spin–orbit coupling is left out, which can move the gradients at and beside Au. In our tests it moved some heavy elements' by next to nothing, and Bi's in Bi₂Se₃ by over half.", "The line was fitted to shifts from −1.47 to +2.45 mm/s, so one outside that range may be further off."], "values": {"sites": {"Au": {"isomer_shift_mm_per_s": null, "quadrupole_splitting_mm_per_s": 1.93, "Vzz_1e21_V_per_m2": 18.2, "asymmetry": 0, "Vzz_axis": "along c (towards a neighbouring La)"}}}, "structure": {"cell": {"a": 4.651, "c": 14.287}, "sites": [["La", "3a", 0, 0, 0], ["Pd", "3a", 0, 0, 0.2126], ["Ag", "3a", 0, 0, 0.5114], ["Au", "3a", 0, 0, 0.7819]], "relaxed_in": "r²SCAN", "starting_structure": "a calculated one from the Alexandria database"}, "ground_state": {"method": "r²SCAN", "program": "dft", "energy_above_hull_meV_per_atom": 61, "magnetic_order": "none"}, "notes_on_the_results": {"notes": ["The parameters are for atoms at rest. Velocities are for the γ ray of 77.3 keV. The splitting has the sign of eQVzz, for the ground level's tabulated quadrupole moment Q of +547 mb (Stone, IAEA, INDC(NDS)-0833, 2021).", "At Au the isomer shift comes out as +5.83 mm/s.", "By Löwdin's projections in the DFT code, Au's d orbitals hold 9.65 electrons, and dxy + dx²−y² − (dxz + dyz)/2 − dz² is 0.00, with z along the axis of Vzz. These counts move charge from anions to cations, so they compare only between sites with like neighbours, and to about 0.03 electron. A positive imbalance makes Vzz more positive, but uneven p orbitals, which aren't counted, often outweigh it.", "The isomer shift is against a source in Pt, from the density at the nucleus by a straight line that is fitted to the measured shifts of 12 sites. It misses those by nearly a fifth of their range, so the shift isn't given as a value."]}, "run_times": {"this_property": ["r²SCAN single point with electric field gradients (4 atoms, 12,096 k-points): 5.0 min on 4 vCPUs (Intel Xeon).", "r²SCAN single point with electric field gradients on a coarser k-mesh as a check (4 atoms, 5,488 k-points): 2.2 min on 4 vCPUs (Intel Xeon).", "r²SCAN single point (4 atoms, 14×14×14 k-mesh): 94 s on 4 vCPUs (Intel Xeon).", "Together these used 35 vCPU-minutes."]}}